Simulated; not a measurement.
{"formula": "CuInPuS3", "space_group": "Cmcm", "property": "refractive index and optical absorption", "method": {"name": "r²SCAN by independent particles, moved to HSE06's gap, without excitons, local fields, phonons or spin–orbit coupling", "program": "dft", "known_error": "In our test on PbTe, whose gap spin–orbit coupling nearly closes, this method falsely made it a solar cell of 28% efficiency."}, "notes": ["Spin–orbit coupling, which is left out, splits a partly filled f shell, and may change the gap and this spectrum markedly.", "The onsets share the error of HSE06's gap. We have no test on such magnets, and in our tests on four magnetic dioxides of actinides HSE06 missed the measured gap by 0.3 eV on average.", "The remaining notes are on the crystal's structure and ground state.", "A partly filled 5f shell has several states in r²SCAN, and a calculation can end in one that is up to 0.1 eV per atom above the lowest, with another gap and another ranking of the magnetic orders.", "r²SCAN puts the filled 5f levels of plutonium too high and the empty ones too low, so the real gap may be much wider than r²SCAN's.", "With spin–orbit coupling a gap in r²SCAN is usually too narrow, so it needn't be nearer the real one than the gap without.", "r²SCAN can choose the wrong magnetic order, or give one to a crystal that really has none."], "caution": "Some of these results are doubtful; see the notes after them.", "values": {"refractive_index_at_long_wavelengths": 3.16, "electronic_permittivity": 10.0, "refractive_index_at_589_nm": 2.72, "refractive_index_at_589_nm_by_polarisation": {"along a": 3.07, "along b": 2.98, "along c": 2.27}, "birefringence_at_long_wavelengths": 0.541, "birefringence_at_589_nm": 0.794, "abbe_number": null, "onset_of_direct_absorption_at_1_per_μm_eV": 1.29, "onset_above_band_gap_eV": 0.69, "onset_of_direct_absorption_at_10_per_μm_eV": 1.41, "direct_absorption_at_589_nm_per_μm": 24, "efficiency_of_an_ideal_solar_cell_0.5_μm_thick_by_direct_absorption_percent": 10.8}, "structure": {"cell": {"a": 3.97, "b": 13.733, "c": 10.319}, "sites": [["Cu", "4c", 0, 0.4646, 0.25], ["In", "4c", 0, 0.7454, 0.25], ["Pu", "4a", 0, 0, 0], ["S", "4c", 0, 0.0614, 0.25], ["S", "8f", 0, 0.3755, 0.0627]], "relaxed_in": "r²SCAN", "starting_structure": "a calculated one from the Alexandria database"}, "ground_state": {"method": "r²SCAN", "program": "dft", "energy_above_hull_meV_per_atom": 118, "magnetic_order": "antiferromagnetic", "kind_of_order_is_decided_in_this_method": false}, "notes_on_the_results": {"notes": ["Spin–orbit coupling takes much of r²SCAN's gap, so this spectrum, which lacks it, may be far from the real one.", "Every transition is moved up by 0.70 eV, which makes the least direct gap 1.20 eV, as in HSE06. The band gap in HSE06 is 0.61 eV, and without phonons nothing is absorbed between the two.", "The transition across r²SCAN's least direct gap is forbidden or nearly so: its Kane energy 2|p|²/m is under 0.01 eV. No transition at that point up to 3.0 eV higher has a mean Kane energy of 1 eV.", "The polarisations' onsets lie close together: their spread, from where one reaches 1 per μm to where all do, is 0.04 eV.", "Up to 8 eV, the mean ε₂, smoothed by 0.1 eV, has peaks of 8.7 at 1.9 eV and 11 at 4.9 eV.", "Light of 589 nm lies above the direct gap, so the index there is the real part of a complex one, which we haven't tested and which can change fast with the wavelength. The mean index doesn't rise from 656 nm to 486, where it is 3.27 and 2.46, so it has no Abbe number.", "Sunlight (AM1.5G) offers 62.0 mA/cm² above the band gap of 0.61 eV, of which a film 500 nm thick on a mirror, with no reflection at its front, absorbs 36.3 by direct transitions. With only the radiative loss of a perfect absorber with that gap, a film's efficiency would be 10.8%. With so indirect a gap a real film also absorbs with a phonon's help, as silicon does, and could be far more efficient. That is as uncertain as the absorption near the edge.", "The shift exceeds the gap that it corrects, so the strength of the absorption near the edge is uncertain. Where that absorption is strong, the index is uncertain too, even at long wavelengths. In a magnet one shift for all transitions is crude, and those within an ion's own shell, which colour many such crystals, are missing. With Pu, spin–orbit coupling could lower the edge by anything from almost nothing to about 1.2 eV, and no value from this spectrum is corrected for that. If p, d or f levels of Pu form a band edge, spin–orbit coupling mixes them, which can brighten a weak or forbidden transition, though not one that parity forbids. r²SCAN misplaces the f levels of Pu, so the transitions from or to them are unreliable.", "The remaining notes are on the crystal's structure and ground state.", "The ground state's moments on plutonium are the spins alone, without the orbital moments that spin–orbit coupling brings. The real moments on plutonium, and their order, may be quite different, or they may vanish.", "The magnetic order is undecided, since the lowest states are too close to rank with confidence."]}, "run_times": {"this_property": ["HSE06 single point with band energies, 2 runs (24 atoms, 12 k-points, bands at 5 k-points, spin-polarised): 7.9 to 15 min each on 32 vCPUs (AMD EPYC).", "PBEsol+U single point, 2 runs (24 atoms, 6 k-points, spin-polarised): 17 to 26 s each on 4 vCPUs (AMD EPYC).", "PBEsol+U search for the lowest filling of the orbitals (24 atoms, 6 k-points, spin-polarised, light settings): 3.4 min on 4 vCPUs (AMD EPYC).", "r²SCAN single point with independent-particle optics, 2 runs (24 atoms, 72 k-points, spin-polarised): 39 s (1 k-point for the optics, 83 empty bands) and 18 min (152 empty bands, k·p interpolation between the k-points) on 16 vCPUs (AMD EPYC).", "Together these used 17 vCPU-hours."]}}